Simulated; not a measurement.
{"subject": "A step of wet etching: the Ti–O bond of TiF₃–OTi(OH)₃, attacked in water by HF, with 3 further water molecules", "context": "The cluster is a free molecule that stands for one site of TiO₂, with no lattice to hold it. A metal starts with at most four neighbours here, fewer than it has in many solids, and so may react far more easily than its film. Its levels include its uptake of water, which is taken to be fast, so they aren't like for like with a nonmetal's. It can take up only the case's own few waters, which it shares with any second metal, so it may still have too few. The etchant is met in dilute HF. Clusters and etchants are crossed systematically, so this needn't be a workable etch, and one step's rate isn't a film's etch rate.", "cluster_smiles": "[OH][Ti]([OH])([OH])[O:2][Ti:1]([F])([F])[F]", "etchant_smiles": "[FH:3]", "numbered_atoms": "1 is the centre, 2 leaves it, and 3 or an atom like it attacks. Protons on N, O, S and halogens are free to move, so the names are of the starting forms.", "total_charge": 0, "method": {"search": "A learned potential (OrbMol-v2), with a correction for the solvent that we fitted to DFT, searched at random for the complexes, intermediates and saddles, with protons passing directly or by way of the other molecules. It kept only paths on which the named etchant breaks the named bond, though a water may bind the centre too, and which leave the cluster's other bonds whole. So an attack by another of the molecules, on another bond or on a capping group may be faster. It also left out structures with a further bridge to a metal, which can be much lower. Most of that search ran on a quicker network that we taught to copy the potential, which then refined the lowest. A second search tried more of the waters on each metal, and other ways of sharing them and their protons, at the minima and saddles of the likelier paths, and a third did so again at those that then seemed to decide the barrier. DFT converged those that seemed clearly lower, and ωB97M-V chose among them. B3LYP-D4 binds each of a metal's ligands about 10 kJ/mol more weakly than ωB97M-V. That, and its liking for H₃O⁺, were then allowed for in choosing those forms, the paths and the side wells. All structures are closed shells, so no path by way of radicals, or of the solid's own electrons and holes, was searched.", "structures_and_vibrations": "B3LYP-D4 in PySCF, in a C-PCM continuum of water with SMD's radii (but at least 2 Å for metals), then converged the lowest candidates, followed each saddle downhill to both its ends by relaxations in short steps, and gave the vibrations, by differences of its forces. Its basis is def2-SVP on H to F, and def2-TZVP on heavier atoms without the main groups' f functions, with diffuse functions on N, chalcogens and halogens. Every structure, vibration and energy here is from DFT or beyond. ", "energies": "Final energies are single points by PySCF, in the def2-TZVPD basis with density fitting, in SMD's continuum of water at 25 °C, with SMD18's radii for Br and I and at least 2 Å for each metal. Elements past Kr have def2's scalar-relativistic core potentials, and there is no other relativity, no spin–orbit coupling and no counterpoise correction. The second continuum is C-PCM, with 1.2 times the van der Waals radii (1.32 Å for H, and at least 2.4 Å for metals) and no surface tensions. The values in a vacuum are on the same structures. There most ions with two or more negative charges don't bind their last electrons, which only the basis holds in. CCSD(T) is a composite estimate of its basis limit in a vacuum, with ωB97M-V's solvation energy added: Hartree–Fock in quadruple zeta, MP2's correlation extrapolated from triple and quadruple zeta (both by PySCF), and Psi4's DLPNO-CCSD(T) less its local MP2 in triple zeta, with its normal cut-offs, but for a tight one on pairs and looser ones on triples. The bases are jun-cc-pV(n+d)Z for H, B to F and Al to Cl, cc-pwCVnZ for the d block, and aug-cc-pwCVnZ less its highest diffuse shell for the heavier p block, with core potentials from Cu on. The d block's outer cores and the heavier p block's d shells are correlated, and other cores are frozen. On 14 small reactions of ours, the local approximation was 0.014 eV (0.6% of their mean size) from canonical CCSD(T) on average, and at most 0.04 eV (3%), and bound every complex a little too weakly.", "charges_and_bond_orders": "Charges, Wiberg's bond orders (both in intrinsic atomic orbitals) and frontier levels are ωB97M-V's in SMD. Atoms are numbered by their lines in that point's own structure, and angles are in degrees.", "free_energies": "A free energy adds to each method's energy the zero-point and thermal terms of a rigid rotor and harmonic oscillator, with Grimme's free-rotor entropy for soft modes, at 1 mol/L. Each state is the lowest arrangement that was found for it, with no symmetry number or entropy of conformers, so values are for one bond. Changes of conformer and of hydrogen bonds, the moves of protons away from an intermediate's centre or within the reactants' and products' complexes, and a metal's uptake of water are all taken to be fast.", "barriers_and_rates": "The barrier is the largest rise in free energy along the path, from the separate reactants, their complex, or any intermediate that is reached before that rise's top. B3LYP-D4, with estimated thermal terms, judges which minima off the path are so reached. But where such a minimum seemed deep enough to raise the barrier, and its way in lay within about 30 kJ/mol of that top, ωB97M-V at 25 °C settles it for all methods. Every method's barrier is along the path that is lowest by ωB97M-V, which needn't be its own lowest. Rates are Eyring's, with no tunnelling or recrossing. The continuum is that of pure water at 25 °C at every temperature, which is a rough stand-in for a hot or concentrated bath, and its own entropy is counted in the energy. Bringing molecules together costs a gas's entropy here, so a barrier from the separate reactants probably grows too fast with temperature, by roughly 15 kJ/mol in 100 K, and these rates give no reliable activation energy."}, "known_errors": "These calculations missed their check against measurements, in every method. On 31 measured rates of molecules in water, ωB97M-V's barriers are 13 kJ/mol (17%) off on average, which is over a hundredfold in rate. It orders 49 of 53 clearly different pairs of molecules' rates rightly, but its differences are about as far off as the measured ones are large. Against 19 etch rates of Si, Ge and their compounds, each taken as one site's barrier, it's 27 kJ/mol (30%) off, and orders only 16 of 21 clear pairs rightly, so it doesn't predict selectivities. Its 22 activation energies are 30 kJ/mol (51%) too low on average. No molecule tested an oxidation, fluoride's attack on Si, or any bond of Si or Ge but Si–O, and nothing tested HfO₂, ZrO₂, a low-k film or any III–V compound but AlN. For metals, ωB97M-V's barriers are 15 kJ/mol (29%) too low on average for eight exchanges on dissolved Al and Ga. Against nine etch rates of metals' oxides they are 44 (54%) too low, and order only 8 of 14 clear pairs rightly. In our own tests, three new searches in place of the one, with an earlier and less thorough way of following them up, moved 102 barriers by 4 kJ/mol (6%) on average, 13 of them by over 10, and by at most 26. Converging and vibrating the structures again in a triple-zeta basis on every atom moved 21 smaller cases' barriers by 1.2 kJ/mol (1.4%) on average, and by at most 4. The forces leave out the grid's response. Adding it, on a finer grid, moved 34 structures' free energies by 0.3 kJ/mol on average (0.4% of a typical barrier), and by at most 3.", "separate_reactants": {"about": "The zero of every level is the cluster alone at 1 mol/L, and the etchant together with its waters at 1 mol/L, each in the continuum. Its metal has taken up no more water there, so the other levels include any that it then binds.", "cluster": {"centre": "Ti6", "centre's_charge": 1.69, "centre's_neighbours": [{"atoms": "Ti6–O5", "group": "O(Ti), which leaves", "length_ang": 1.74, "bond_order": 1.2, "charge": -0.71, "hydrogen_bonds_accepted": 0}, {"atoms": "Ti6–F7", "group": "F", "length_ang": 1.788, "bond_order": 0.81, "charge": -0.5, "hydrogen_bonds_accepted": 0, "angle_from_the_leaving_atom": 109}, {"atoms": "Ti6–F8", "group": "F", "length_ang": 1.787, "bond_order": 0.81, "charge": -0.5, "hydrogen_bonds_accepted": 0, "angle_from_the_leaving_atom": 109}, {"atoms": "Ti6–F9", "group": "F", "length_ang": 1.787, "bond_order": 0.81, "charge": -0.5, "hydrogen_bonds_accepted": 0, "angle_from_the_leaving_atom": 109}], "highest_filled_eV": -11.75, "lowest_empty_eV": 0.03}, "etchant_with_its_waters": {"molecules": "HF + 3 H₂O", "highest_filled_eV": -11.694}}, "mechanism": "binding first: the metal takes a new group, beside its waters or in place of one, and the bond breaks afterwards", "lowest_path_found": [{"point": "the reactants' complex", "molecules": "Ti₂H₉O₇F₃ + HF", "free_energy_at_25_C_kJ_per_mol": {"ωB97M-V": -37.3, "PBE0-D3(BJ)": -21.2, "r²SCAN-D4": -40.3, "LC-ωPBE-D3(BJ)": -26.0, "ωB97M-V in C-PCM": -51.8}, "energy_without_thermal_terms_by_ωB97M-V_kJ_per_mol": -103.1, "centre": "Ti6", "centre's_charge": 1.61, "centre's_neighbours": [{"atoms": "Ti6–O5", "group": "O(Ti), which leaves", "length_ang": 1.859, "bond_order": 0.81, "charge": -0.69, "hydrogen_bonds_accepted": 0}, {"atoms": "Ti6–O1", "group": "OH₂", "length_ang": 2.149, "bond_order": 0.32, "charge": -0.72, "hydrogen_bonds_accepted": 0, "angle_from_the_leaving_atom": 84}, {"atoms": "Ti6–F7", "group": "F", "length_ang": 1.85, "bond_order": 0.69, "charge": -0.55, "hydrogen_bonds_accepted": 0, "angle_from_the_leaving_atom": 160}, {"atoms": "Ti6–F8", "group": "F", "length_ang": 1.817, "bond_order": 0.78, "charge": -0.51, "hydrogen_bonds_accepted": 0, "angle_from_the_leaving_atom": 98}, {"atoms": "Ti6–F9", "group": "F", "length_ang": 1.817, "bond_order": 0.78, "charge": -0.51, "hydrogen_bonds_accepted": 0, "angle_from_the_leaving_atom": 98}, {"atoms": "Ti6–O13", "group": "OH₂", "length_ang": 2.14, "bond_order": 0.33, "charge": -0.72, "hydrogen_bonds_accepted": 0, "angle_from_the_leaving_atom": 84}]}, {"point": "saddle 1", "what": "Between the two ends of its descents, Ti6–F10 forms and H18 moves from F10 to O11.", "unstable_mode_per_cm": "88i", "that_mode_mostly_changes": ["Ti6–F10"], "free_energy_at_25_C_kJ_per_mol": {"ωB97M-V": -6.9, "PBE0-D3(BJ)": 10.9, "r²SCAN-D4": -12.0, "LC-ωPBE-D3(BJ)": 5.1, "ωB97M-V in C-PCM": -18.1}, "energy_without_thermal_terms_by_ωB97M-V_kJ_per_mol": -80.1, "centre": "Ti6", "centre's_charge": 1.62, "centre's_neighbours": [{"atoms": "Ti6–O5", "group": "O(Ti), which leaves", "length_ang": 1.78, "bond_order": 1.06, "charge": -0.7, "hydrogen_bonds_accepted": 0}, {"atoms": "Ti6–F7", "group": "F", "length_ang": 1.834, "bond_order": 0.7, "charge": -0.55, "hydrogen_bonds_accepted": 0, "angle_from_the_leaving_atom": 137}, {"atoms": "Ti6–F8", "group": "F", "length_ang": 1.824, "bond_order": 0.76, "charge": -0.53, "hydrogen_bonds_accepted": 0, "angle_from_the_leaving_atom": 99}, {"atoms": "Ti6–F9", "group": "F", "length_ang": 1.799, "bond_order": 0.81, "charge": -0.5, "hydrogen_bonds_accepted": 0, "angle_from_the_leaving_atom": 108}, {"atoms": "Ti6–F10", "group": "FH", "length_ang": 2.945, "bond_order": 0.05, "charge": -0.59, "hydrogen_bonds_accepted": 0, "angle_from_the_leaving_atom": 72}, {"atoms": "Ti6–O13", "group": "OH₂", "length_ang": 2.144, "bond_order": 0.33, "charge": -0.72, "hydrogen_bonds_accepted": 0, "angle_from_the_leaving_atom": 85}], "other_changing_bonds": [{"atoms": "F10–H18", "length_ang": 1.025, "bond_order": 0.54}, {"atoms": "O11–H18", "length_ang": 1.38, "bond_order": 0.27}]}, {"point": "intermediate 1", "what": "an intermediate with the bond whole, and a new group other than water on the metal", "molecules": "Ti₂H₁₀O₇F₄", "free_energy_at_25_C_kJ_per_mol": {"ωB97M-V": -78.0, "PBE0-D3(BJ)": -48.9, "r²SCAN-D4": -75.7, "LC-ωPBE-D3(BJ)": -60.1, "ωB97M-V in C-PCM": -84.9}, "energy_without_thermal_terms_by_ωB97M-V_kJ_per_mol": -152.2, "centre": "Ti6", "centre's_charge": 1.59, "centre's_neighbours": [{"atoms": "Ti6–O5", "group": "O(Ti), which leaves", "length_ang": 1.799, "bond_order": 1.03, "charge": -0.68, "hydrogen_bonds_accepted": 0}, {"atoms": "Ti6–F7", "group": "F", "length_ang": 1.847, "bond_order": 0.7, "charge": -0.56, "hydrogen_bonds_accepted": 0, "angle_from_the_leaving_atom": 101}, {"atoms": "Ti6–F8", "group": "F", "length_ang": 1.911, "bond_order": 0.55, "charge": -0.58, "hydrogen_bonds_accepted": 1, "angle_from_the_leaving_atom": 96}, {"atoms": "Ti6–F9", "group": "F", "length_ang": 1.849, "bond_order": 0.7, "charge": -0.56, "hydrogen_bonds_accepted": 0, "angle_from_the_leaving_atom": 98}, {"atoms": "Ti6–F10", "group": "F", "length_ang": 1.922, "bond_order": 0.53, "charge": -0.59, "hydrogen_bonds_accepted": 1, "angle_from_the_leaving_atom": 93}, {"atoms": "Ti6–O11", "group": "OH₂", "length_ang": 2.269, "bond_order": 0.23, "charge": -0.72, "hydrogen_bonds_accepted": 0, "angle_from_the_leaving_atom": 175}]}, {"point": "saddle 2", "what": "Between the two ends of its descents, H17 moves from O13 to O5.", "unstable_mode_per_cm": "730i", "that_mode_mostly_changes": ["O5–H17", "O13–H17"], "free_energy_at_25_C_kJ_per_mol": {"ωB97M-V": -30.4, "PBE0-D3(BJ)": -21.8, "r²SCAN-D4": -40.5, "LC-ωPBE-D3(BJ)": -24.1, "ωB97M-V in C-PCM": -36.7}, "energy_without_thermal_terms_by_ωB97M-V_kJ_per_mol": -92.1, "centre": "Ti6", "centre's_charge": 1.64, "centre's_neighbours": [{"atoms": "Ti6–O5", "group": "O(Ti), which leaves", "length_ang": 2.039, "bond_order": 0.46, "charge": -0.77, "hydrogen_bonds_accepted": 1}, {"atoms": "Ti6–O4", "group": "OH₂", "length_ang": 2.182, "bond_order": 0.3, "charge": -0.72, "hydrogen_bonds_accepted": 0, "angle_from_the_leaving_atom": 86}, {"atoms": "Ti6–F7", "group": "F", "length_ang": 1.808, "bond_order": 0.8, "charge": -0.5, "hydrogen_bonds_accepted": 0, "angle_from_the_leaving_atom": 92}, {"atoms": "Ti6–F8", "group": "F", "length_ang": 1.847, "bond_order": 0.69, "charge": -0.55, "hydrogen_bonds_accepted": 0, "angle_from_the_leaving_atom": 86}, {"atoms": "Ti6–F9", "group": "F", "length_ang": 1.825, "bond_order": 0.76, "charge": -0.52, "hydrogen_bonds_accepted": 0, "angle_from_the_leaving_atom": 173}, {"atoms": "Ti6–F10", "group": "F", "length_ang": 1.845, "bond_order": 0.7, "charge": -0.54, "hydrogen_bonds_accepted": 0, "angle_from_the_leaving_atom": 85}], "other_changing_bonds": [{"atoms": "O5–H17", "length_ang": 1.209, "bond_order": 0.41}, {"atoms": "O13–H17", "length_ang": 1.208, "bond_order": 0.41}]}, {"point": "intermediate 2", "what": "an intermediate with the bond whole, and a new group other than water on the metal", "molecules": "Ti₂H₁₀O₇F₄", "free_energy_at_25_C_kJ_per_mol": {"ωB97M-V": -56.3, "PBE0-D3(BJ)": -24.9, "r²SCAN-D4": -46.0, "LC-ωPBE-D3(BJ)": -45.6, "ωB97M-V in C-PCM": -61.0}, "energy_without_thermal_terms_by_ωB97M-V_kJ_per_mol": -135.8, "centre": "Ti6", "centre's_charge": 1.66, "centre's_neighbours": [{"atoms": "Ti6–O5", "group": "OH(Ti), which leaves", "length_ang": 2.041, "bond_order": 0.47, "charge": -0.8, "hydrogen_bonds_accepted": 0}, {"atoms": "Ti6–F7", "group": "F", "length_ang": 1.812, "bond_order": 0.8, "charge": -0.5, "hydrogen_bonds_accepted": 0, "angle_from_the_leaving_atom": 94}, {"atoms": "Ti6–F8", "group": "F", "length_ang": 1.823, "bond_order": 0.77, "charge": -0.51, "hydrogen_bonds_accepted": 0, "angle_from_the_leaving_atom": 169}, {"atoms": "Ti6–F9", "group": "F", "length_ang": 1.879, "bond_order": 0.61, "charge": -0.55, "hydrogen_bonds_accepted": 1, "angle_from_the_leaving_atom": 87}, {"atoms": "Ti6–F10", "group": "F", "length_ang": 1.836, "bond_order": 0.73, "charge": -0.54, "hydrogen_bonds_accepted": 0, "angle_from_the_leaving_atom": 86}, {"atoms": "Ti6–O12", "group": "OH₂", "length_ang": 2.147, "bond_order": 0.33, "charge": -0.73, "hydrogen_bonds_accepted": 0, "angle_from_the_leaving_atom": 84}], "imaginary_modes_counted_as_real_per_cm": ["73i"]}, {"point": "saddle 3", "what": "Between the two ends of its descents, Ti6–O5 breaks.", "unstable_mode_per_cm": "87i", "that_mode_mostly_changes": ["O5–Ti6"], "free_energy_at_25_C_kJ_per_mol": {"ωB97M-V": -23.4, "PBE0-D3(BJ)": 1.0, "r²SCAN-D4": -23.0, "LC-ωPBE-D3(BJ)": -9.8, "ωB97M-V in C-PCM": -33.6}, "energy_without_thermal_terms_by_ωB97M-V_kJ_per_mol": -96.6, "centre": "Ti6", "centre's_charge": 1.67, "centre's_neighbours": [{"atoms": "Ti6–O5", "group": "OH(Ti), which leaves", "length_ang": 2.992, "bond_order": 0.06, "charge": -0.77, "hydrogen_bonds_accepted": 0}, {"atoms": "Ti6–F7", "group": "F", "length_ang": 1.84, "bond_order": 0.69, "charge": -0.55, "hydrogen_bonds_accepted": 0, "angle_from_the_leaving_atom": 65}, {"atoms": "Ti6–F8", "group": "F", "length_ang": 1.838, "bond_order": 0.72, "charge": -0.55, "hydrogen_bonds_accepted": 0, "angle_from_the_leaving_atom": 86}, {"atoms": "Ti6–F9", "group": "F", "length_ang": 1.885, "bond_order": 0.59, "charge": -0.56, "hydrogen_bonds_accepted": 1, "angle_from_the_leaving_atom": 83}, {"atoms": "Ti6–F10", "group": "F", "length_ang": 1.792, "bond_order": 0.83, "charge": -0.48, "hydrogen_bonds_accepted": 0, "angle_from_the_leaving_atom": 174}, {"atoms": "Ti6–O12", "group": "OH", "length_ang": 1.877, "bond_order": 0.79, "charge": -0.79, "hydrogen_bonds_accepted": 1, "angle_from_the_leaving_atom": 75}]}, {"point": "the products' complex", "molecules": "TiH₄O₂F₄ + TiH₆O₅", "free_energy_at_25_C_kJ_per_mol": {"ωB97M-V": -45.6, "PBE0-D3(BJ)": -25.9, "r²SCAN-D4": -47.4, "LC-ωPBE-D3(BJ)": -33.9, "ωB97M-V in C-PCM": -55.1}, "energy_without_thermal_terms_by_ωB97M-V_kJ_per_mol": -117.0, "centre": "Ti6", "centre's_charge": 1.66, "centre's_neighbours": [{"atoms": "Ti6–O5", "group": "OH(Ti), which leaves", "length_ang": 4.177, "bond_order": 0, "charge": -0.8, "hydrogen_bonds_accepted": 1}, {"atoms": "Ti6–F7", "group": "F", "length_ang": 1.824, "bond_order": 0.75, "charge": -0.52, "hydrogen_bonds_accepted": 0}, {"atoms": "Ti6–F8", "group": "F", "length_ang": 1.86, "bond_order": 0.65, "charge": -0.53, "hydrogen_bonds_accepted": 1}, {"atoms": "Ti6–F9", "group": "F", "length_ang": 1.803, "bond_order": 0.81, "charge": -0.49, "hydrogen_bonds_accepted": 0}, {"atoms": "Ti6–F10", "group": "F", "length_ang": 1.806, "bond_order": 0.81, "charge": -0.49, "hydrogen_bonds_accepted": 0}, {"atoms": "Ti6–O12", "group": "OH₂", "length_ang": 2.118, "bond_order": 0.35, "charge": -0.71, "hydrogen_bonds_accepted": 0}, {"atoms": "Ti6–O13", "group": "OH₂", "length_ang": 2.137, "bond_order": 0.34, "charge": -0.73, "hydrogen_bonds_accepted": 0}]}], "barrier": {"at_25_C_kJ_per_mol": {"ωB97M-V": 54.6, "PBE0-D3(BJ)": 49.9, "r²SCAN-D4": 52.7, "LC-ωPBE-D3(BJ)": 50.3, "ωB97M-V in C-PCM": 51.2}, "range_over_the_methods_kJ_per_mol": 4.7, "that_range_as_percent_of_ωB97M-V's_barrier": 9, "by_ωB97M-V_it_runs": "from intermediate 1 to saddle 3", "its_parts_by_ωB97M-V_kJ_per_mol": {"energy_in_a_vacuum": 7.7, "the_continuum": 47.9, "zero_point_energy": -3.2, "thermal_enthalpy": -2.8, "minus_T_times_entropy": 5.0}, "the_same_rise_by_the_structures'_B3LYP-D4_kJ_per_mol": 47.7}, "rates": [{"celsius": 25, "barrier_by_ωB97M-V_kJ_per_mol": 54.6, "log10_of_the_rate_per_second_with_1_mol_per_L_of_etchant": {"ωB97M-V": 3.2, "PBE0-D3(BJ)": 4.1, "r²SCAN-D4": 3.6, "LC-ωPBE-D3(BJ)": 4.0, "ωB97M-V in C-PCM": 3.8}}, {"celsius": 80, "barrier_by_ωB97M-V_kJ_per_mol": 55.5, "log10_of_the_rate_per_second_with_1_mol_per_L_of_etchant": {"ωB97M-V": 4.7, "PBE0-D3(BJ)": 5.3, "r²SCAN-D4": 4.9, "LC-ωPBE-D3(BJ)": 5.3, "ωB97M-V in C-PCM": 5.2}}], "net_reaction": {"about": "That bond's reaction with the neutral reagent, between separate molecules in the continuum with no explicit water, each at 1 mol/L but for water, which is pure. Against eight measured equilibria, ωB97M-V's net reactions are 28 kJ/mol (109%) too favourable for the four in which HF replaces a borate's OH, and 6 (47%) off on average for the rest. Against the NBS tables (Wagman et al., J. Phys. Chem. Ref. Data 11, Suppl. 2, 1982), ωB97M-V in SMD hydrates a lone HF 14 kJ/mol (43%) too weakly, and a water 4 kJ/mol (16%) too strongly, which by itself makes the side with HF too high.", "smiles": "F + [OH][Ti]([OH])([OH])[O][Ti]([F])([F])[F] >> [F][Ti]([F])([F])[F] + [OH][Ti]([OH])([OH])[OH]", "free_energy_at_25_C_kJ_per_mol": {"ωB97M-V": -12.5, "PBE0-D3(BJ)": -8.9, "r²SCAN-D4": -14.8, "LC-ωPBE-D3(BJ)": -13.9, "CCSD(T)": 2.0, "ωB97M-V in C-PCM": -6.7}, "energy_without_thermal_terms_by_ωB97M-V_kJ_per_mol": 3.1}, "other_saddles_or_held_points": {"about": "These are the structures' own B3LYP-D4 energies, with no thermal terms, above the reactants' complex. None is on the paths above.", "list": [{"between": ["the products' complex", "intermediate 1"], "is_a_saddle": false, "energy_kJ_per_mol": 14.5, "changing_bonds_ang": ["O–Ti 3.64"]}, {"between": ["the products' complex", "an intermediate with the bond whole, and a new group other than water on the metal"], "is_a_saddle": true, "energy_kJ_per_mol": 28.8, "changing_bonds_ang": ["O–Ti 3.02"]}, {"between": ["intermediate 2", "an intermediate with the bond whole, and a new group other than water on the metal"], "is_a_saddle": true, "energy_kJ_per_mol": 28.9, "changing_bonds_ang": ["O–H 1.59", "O–H 1.34", "O–H 1.11", "O–H 1.02"]}, {"between": ["the reactants' complex", "an intermediate with the bond whole, and a new group other than water on the metal"], "is_a_saddle": true, "energy_kJ_per_mol": 33.9, "changing_bonds_ang": ["Ti–F 3.12"]}]}, "starts_in_the_search": 10634, "series": ["MF₃–OM(OH)₃, in which what changes is the element M", "TiF₃–OTi(OH)₃ with each etchant"], "structures_ang": {"the separate cluster": ["O -1.407 1.266 -1.791", "Ti -0.388 0.017 -0.986", "O 1.245 -0.061 -1.739", "O -1.182 -1.597 -1.048", "O -0.177 0.498 0.816", "Ti 0.642 0.238 2.329", "F 2.309 0.868 2.196", "F -0.246 1.099 3.619", "F 0.688 -1.515 2.678", "H -2.267 1.127 -2.221", "H 1.584 0.486 -2.467", "H -0.802 -2.424 -1.386"], "the reactants' complex": ["O -1.188 -2.112 -0.138", "Ti 0.085 0.960 0.987", "O 0.185 2.210 -0.469", "O -0.919 2.735 1.947", "O 0.842 -0.372 0.079", "Ti 0.897 -2.078 -0.658", "F 0.408 -3.565 -1.644", "F 2.619 -2.034 -1.235", "F 1.278 -2.987 0.868", "F 0.717 1.506 -2.662", "O 1.207 1.160 2.417", "O -1.502 0.044 1.323", "O 0.269 -1.077 -2.442", "H -1.591 -2.948 0.143", "H -0.047 3.146 -0.373", "H -1.768 3.016 1.568", "H -1.476 -1.395 0.494", "H 0.482 1.860 -1.681", "H 1.939 0.537 2.554", "H -1.076 2.648 2.902", "H -2.215 0.382 1.887", "H 0.386 -1.524 -3.295", "H 0.469 -0.114 -2.572"], "saddle 1": ["O 1.224 -1.510 -1.601", "Ti 0.200 -0.842 -0.236", "O -1.471 -0.818 -1.085", "O -0.062 -2.990 0.251", "O 0.492 0.982 -0.404", "Ti -0.115 2.653 -0.500", "F -1.404 3.658 0.333", "F 1.233 3.490 0.398", "F 0.305 3.312 -2.121", "F -0.569 1.659 2.234", "O -0.475 -0.651 1.573", "O 2.112 -1.066 0.905", "O -1.864 1.760 -1.362", "H 1.869 -2.233 -1.584", "H 2.928 -0.938 0.395", "H -0.271 -3.267 1.157", "H -0.227 -1.234 2.305", "H -0.529 0.664 1.988", "H 0.608 -3.612 -0.075", "H 2.200 -0.510 1.696", "H -1.595 -1.331 -1.900", "H -2.731 2.067 -1.052", "H -1.858 0.757 -1.316"], "intermediate 1": ["O 2.464 -2.047 -0.810", "Ti 0.460 -1.555 -0.123", "O -0.182 -2.798 -1.284", "O 0.637 -2.593 1.354", "O -1.016 -0.554 0.307", "Ti -1.727 1.088 0.491", "F -2.486 0.960 2.169", "F -1.060 1.767 -1.166", "F -3.353 0.753 -0.323", "F -0.133 1.803 1.291", "O -2.463 3.229 0.647", "O 1.688 -0.020 0.842", "O 0.688 -0.127 -1.769", "H 2.533 -2.411 -1.708", "H 2.127 -0.306 1.659", "H -0.389 -2.641 -2.219", "H 0.721 -2.284 2.270", "H -2.478 3.601 1.544", "H -1.975 3.872 0.107", "H 3.149 -1.361 -0.739", "H 1.114 0.752 1.088", "H 0.102 0.665 -1.675", "H 1.579 0.207 -1.956"], "saddle 2": ["O 1.619 -1.466 -0.965", "Ti -0.218 -1.271 -0.949", "O -0.932 -1.571 -2.569", "O 2.333 1.094 -0.428", "O -0.466 0.421 -0.327", "Ti 0.477 2.124 -0.933", "F -1.095 2.918 -1.343", "F 0.486 2.606 0.850", "F 1.522 3.538 -1.427", "F 0.725 1.238 -2.531", "O -0.928 -2.443 0.268", "O -1.222 -1.579 2.861", "O -1.548 0.779 1.804", "H 2.100 -1.926 -1.672", "H -1.563 -3.136 0.021", "H 2.627 1.205 0.490", "H -1.024 0.592 0.731", "H -1.410 -0.079 2.329", "H 2.268 0.115 -0.584", "H -1.060 -2.009 1.987", "H -0.401 -1.698 3.364", "H -1.266 -0.925 -3.213", "H -1.022 1.473 2.238"], "intermediate 2": ["O -0.440 -0.045 -2.805", "Ti 0.110 0.392 -1.323", "O 1.419 1.086 0.626", "O 2.089 -0.578 -1.559", "O -0.413 -1.220 -0.221", "Ti -1.032 -1.682 1.669", "F -0.189 -3.285 1.689", "F -1.726 -1.765 3.353", "F 0.498 -0.777 2.277", "F -2.552 -2.347 0.884", "O -1.228 1.515 -0.571", "O -1.962 0.252 1.585", "O 1.207 2.113 -2.058", "H -1.845 0.820 2.363", "H 1.145 1.962 0.939", "H 2.068 -1.495 -1.879", "H 1.635 2.016 -2.925", "H -0.736 -1.913 -0.822", "H -1.995 1.757 -1.114", "H -1.724 0.811 0.776", "H 2.638 -0.588 -0.757", "H 1.161 0.465 1.343", "H 1.873 2.507 -1.471"], "saddle 3": ["O -1.594 0.408 -0.069", "Ti 0.226 1.357 0.507", "O 0.334 -0.523 1.657", "O 1.666 1.907 1.448", "O 0.980 0.541 -0.957", "Ti 0.458 -2.262 -1.863", "F 2.207 -1.891 -1.427", "F 0.756 -1.632 -3.563", "F 0.131 -2.558 -0.030", "F 0.304 -3.986 -2.325", "O -1.113 1.754 2.269", "O -1.225 -1.432 -1.886", "O -0.338 2.955 -0.169", "H -2.199 0.107 0.626", "H 0.246 -1.324 1.085", "H 2.243 1.462 2.088", "H -1.069 3.059 -0.798", "H -1.143 2.689 2.528", "H -0.889 1.262 3.076", "H -1.503 -0.336 -0.741", "H -1.476 -1.026 -2.732", "H 1.149 -0.648 2.169", "H 1.852 0.117 -0.893"], "the products' complex": ["O 0.560 1.726 -0.973", "Ti 1.419 1.453 0.667", "O -0.695 1.450 1.381", "O 3.139 1.442 0.070", "O 1.347 -0.342 1.226", "Ti -1.878 -1.645 -1.087", "F -1.040 -3.109 -1.784", "F -2.213 0.003 -0.292", "F -3.153 -2.555 -0.195", "F -2.883 -1.294 -2.545", "O 1.627 2.732 1.956", "O -0.238 -0.606 -1.933", "O -0.639 -1.927 0.632", "H -0.209 2.316 -1.028", "H -1.297 0.904 0.827", "H 3.484 0.986 -0.714", "H 0.126 -1.298 0.841", "H 2.171 -0.849 1.159", "H 0.890 3.097 2.470", "H 0.559 -1.109 -2.164", "H 0.063 0.288 -1.587", "H -0.834 1.164 2.298", "H -0.306 -2.826 0.777"]}, "run_times": ["search by a learned potential (OrbMol-v2) plus a model of solvation, 6 runs (11 to 23 atoms): 110 to 1,830 s each on 16 vCPUs (AMD EPYC, Intel Xeon).", "convergence of saddles, with the descents to their ends, by B3LYP-D4 in C-PCM water, in PySCF, 19 runs (23 atoms): 178 to 1,646 s each on 8 vCPUs (AMD EPYC, Intel Xeon).", "relaxation of the lowest candidates by B3LYP-D4 in C-PCM water, in PySCF, 11 runs (12 to 23 atoms): 59 to 826 s each on 8 vCPUs (AMD EPYC, Intel Xeon).", "vibrations by B3LYP-D4 in C-PCM water, in PySCF, 11 runs (12 to 23 atoms): 224 to 2,082 s each on 16 vCPUs (AMD EPYC, Intel Xeon).", "def2-TZVPD single points in PySCF, in four functionals in SMD water, and in ωB97M-V also in C-PCM and a vacuum, 19 runs (23 atoms): 587 to 1,178 s each on 8 vCPUs (AMD EPYC, Intel Xeon).", "relaxation of the lowest candidates by B3LYP-D4 in C-PCM water, in PySCF, 8 runs (2 to 11 atoms): 12 to 163 s each on 4 vCPUs (AMD EPYC, Intel Xeon).", "vibrations by B3LYP-D4 in C-PCM water, in PySCF, 5 runs (2 to 11 atoms): 7 to 149 s each on 4 vCPUs (AMD EPYC, Intel Xeon).", "def2-TZVPD single points in PySCF, in four functionals in SMD water, and in ωB97M-V also in C-PCM and a vacuum, 6 runs (2 to 12 atoms): 11 to 617 s each on 4 vCPUs (AMD EPYC, Intel Xeon).", "search by a learned potential (OrbMol-v2) plus a model of solvation, 3 runs (2 to 9 atoms): 11 to 205 s each on 4 vCPUs (AMD EPYC, Intel Xeon)."]}